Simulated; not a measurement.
{"material": "amorphous C₇₈H₂₂ at 1.973 g/cm³", "family": "covalent amorphous films", "design": {"base": "C", "second": "H", "second_percent": 22, "third": null, "third_percent": 0, "fourth": null, "fourth_percent": 0, "packing": 66}, "nominal_atomic_percent": {"C": 78.0, "H": 22.0}, "method": "One cell of this glass, which learned potentials quenched from the melt and DFT then relaxed. One cell's values scatter about the glass's. Springs hindered gas molecules from forming while it was hot, and where there is Si they also hinder any O from bonding to C or H. The density is an input. So fast a quench leaves far more dangling bonds than a real film has, and the composition may really crystallise or unmix. VASP then calculated the cells in r²SCAN+rVV10 at one k-point, without spin. A cell counts as relaxed if no force is over 0.15 eV/Å. A learned potential proposes how the ions follow a strain or a field, and directions in which it slides are pinned. That can leave one cell's modulus a fifth too high. The moduli are Voigt's averages, an upper bound. Neighbours are counted within 0.4 Å of the sum of their covalent radii but not across four-membered rings, and their means are over the atoms other than hydrogen. The mean bond length averages each kind of bond's median, and leaves out bonds to hydrogen. The formation energy is from the elements' crystals and molecules, whose runs had their own cutoff and k-meshes, with no correction. The electrons' responses are plain r²SCAN's. The spectrum is of independent electrons on a finer mesh, with the empty bands raised by HSE06's shift. The index is at 633 nm, from ε∞ in a finite field, with that spectrum's dispersion. A defect's absorption can pull a cell's index below √ε∞.", "check_against_measurements": {"summary": "Against measurements on deposited films, at their measured densities, this method's mean error, and its root-mean-square error in a change, were: Young's modulus 15% high and 31% (9 cases, and 4 with no value); index 31% high and 76% (10 cases, and 7 with no value); dielectric constant κ 4% low and 23% (13 cases, and 1 with no value). Over amorphous materials of all sorts, they were 1% high and 2% for 50 bond lengths, and 1% high and 13% for 53 coordination numbers. The index did no better than predicting no change. No formation energy or thermal conductivity was compared.", "properties": {"Young's modulus": {"bar": "missed, with an error in a change of 31%, against a bar of 22% and 143% for predicting no change", "least_change_taken_as_resolved": "37%"}, "dielectric constant κ": {"bar": "missed, with an error in a change of 23%, against a bar of 15% and 40% for predicting no change", "least_change_taken_as_resolved": "27%"}, "mean bond length": {"bar": "missed, with an error in a change of 2.7% among films, against a bar of 2% and 22% for predicting no change", "least_change_taken_as_resolved": "4%"}, "mean coordination number": {"bar": "missed, with an error in a change of 13% (15% among films), against a bar of 10% and 69% for predicting no change", "least_change_taken_as_resolved": "17%"}}, "failed": {"refractive index": "an error in a change of 76%, against a bar of 3.5% and 18% for predicting no change"}}, "atoms_in_the_cell": {"C": 92, "H": 26}, "density_g_per_cm3": 1.973, "youngs_modulus_gpa": 163.791, "mean_coordination": 3.152, "mean_bond_length_angstrom": 1.431, "formation_energy_ev_per_atom": 0.299, "pressure_gpa": 4.193, "bulk_modulus_gpa": 121.637, "shear_modulus_gpa": 64.203, "failures": [], "structure_from_the_learned_potential": {"cubic_cell_side_angstrom": 9.838, "positions_angstrom": {"C": [[7.305, 5.563, 1.628], [7.579, 1.687, 9.543], [1.024, 9.032, 2.137], [6.76, 8.435, 7.555], [3.776, 0.309, 6.224], [2.452, 5.664, 0.168], [9.582, 9.183, 1.659], [0.437, 9.494, 7.559], [8.679, 8.035, 1.683], [2.385, 2.605, 1.831], [7.54, 6.083, 5.338], [4.898, 5.283, 5.537], [3.139, 8.065, 7.34], [3.644, 2.805, 6.045], [7.804, 9.122, 7.004], [6.247, 1.919, 4.894], [2.867, 3.982, 5.902], [1.155, 5.18, 9.623], [0.723, 7.39, 3.94], [1.445, 7.717, 2.667], [1.63, 1.356, 5.978], [9.146, 7.359, 3.992], [3.113, 1.561, 5.964], [5.461, 8.669, 7.147], [5.481, 5.459, 4.285], [1.228, 6.427, 7.589], [3.399, 6.53, 3.574], [7.302, 4.0, 9.722], [2.905, 7.59, 2.805], [1.932, 0.252, 2.042], [9.078, 3.314, 4.646], [6.937, 4.271, 1.371], [0.665, 4.142, 0.797], [5.653, 6.997, 2.614], [8.591, 6.981, 5.248], [7.554, 0.326, 6.126], [4.148, 4.834, 2.03], [4.457, 7.795, 7.618], [2.801, 9.228, 6.645], [6.109, 3.387, 9.07], [3.32, 0.017, 2.191], [0.548, 5.5, 8.439], [8.38, 7.448, 0.452], [0.293, 4.25, 4.263], [3.791, 3.234, 8.678], [6.28, 0.717, 5.801], [4.469, 6.559, 8.467], [6.798, 5.847, 4.168], [1.462, 6.82, 5.033], [3.434, 5.168, 5.545], [0.216, 1.692, 1.055], [3.766, 2.403, 2.09], [7.077, 6.485, 2.83], [9.401, 7.535, 6.311], [5.604, 0.818, 2.367], [9.064, 4.883, 8.185], [1.986, 3.865, 1.441], [8.293, 7.401, 2.853], [5.072, 1.22, 9.115], [7.837, 5.276, 9.179], [4.217, 1.079, 2.182], [8.422, 2.92, 9.502], [5.243, 8.299, 2.443], [8.887, 3.384, 8.08], [9.208, 0.519, 0.993], [7.856, 6.191, 0.45], [1.426, 9.742, 6.399], [7.937, 5.736, 7.761], [2.91, 4.915, 1.321], [4.668, 3.518, 2.093], [5.693, 5.365, 6.714], [7.184, 2.035, 3.695], [4.672, 5.908, 3.056], [3.863, 1.863, 8.929], [6.443, 1.972, 2.501], [7.976, 0.562, 0.328], [6.067, 3.276, 2.041], [2.754, 6.19, 4.747], [5.166, 9.83, 6.337], [9.664, 2.901, 0.508], [9.163, 8.625, 7.065], [5.042, 5.386, 8.082], [7.042, 5.612, 6.6], [6.142, 9.395, 2.481], [3.111, 6.498, 9.111], [1.493, 1.526, 1.695], [8.371, 2.75, 3.659], [3.799, 8.547, 2.388], [4.935, 4.033, 8.692], [6.223, 2.004, 9.177], [2.35, 7.064, 8.056], [0.814, 6.841, 6.263]], "H": [[1.167, 1.565, 5.009], [8.39, 0.813, 5.636], [0.048, 4.74, 1.5], [5.249, 2.07, 4.503], [8.08, 3.152, 7.383], [2.838, 3.678, 8.439], [4.698, 2.922, 6.197], [8.78, 7.901, 9.394], [8.309, 6.741, 7.818], [9.797, 4.87, 3.43], [1.177, 2.048, 6.688], [0.517, 4.914, 5.08], [6.896, 7.679, 8.303], [5.113, 0.151, 9.261], [2.95, 1.282, 8.92], [0.956, 9.061, 8.418], [8.829, 3.17, 5.685], [0.013, 0.596, 7.91], [6.482, 2.804, 5.502], [8.696, 2.978, 2.654], [1.139, 6.959, 1.918], [1.214, 3.764, 3.935], [1.798, 3.884, 5.906], [9.792, 2.872, 7.772], [7.296, 9.572, 0.436], [1.034, 9.214, 5.526]]}}, "structure_relaxed_by_dft": {"cubic_cell_side_angstrom": 9.838, "positions_angstrom": {"C": [[7.301, 5.57, 1.612], [7.541, 1.676, 9.566], [1.022, 9.056, 2.153], [6.764, 8.431, 7.555], [3.787, 0.304, 6.185], [2.43, 5.693, 0.156], [9.58, 9.183, 1.667], [0.461, 9.52, 7.535], [8.698, 8.025, 1.687], [2.348, 2.641, 1.881], [7.544, 6.043, 5.332], [4.887, 5.252, 5.494], [3.138, 8.058, 7.302], [3.637, 2.81, 6.068], [7.812, 9.149, 7.052], [6.272, 1.928, 4.907], [2.859, 3.996, 5.949], [1.13, 5.209, 9.615], [0.752, 7.393, 3.931], [1.456, 7.732, 2.651], [1.636, 1.333, 5.88], [9.191, 7.313, 3.993], [3.116, 1.567, 5.942], [5.464, 8.676, 7.144], [5.482, 5.446, 4.249], [1.191, 6.447, 7.576], [3.411, 6.539, 3.565], [7.276, 3.991, 9.702], [2.918, 7.61, 2.798], [1.924, 0.282, 2.078], [9.181, 3.214, 4.618], [6.925, 4.279, 1.376], [0.648, 4.165, 0.775], [5.691, 7.052, 2.638], [8.615, 6.941, 5.263], [7.566, 0.385, 6.205], [4.134, 4.862, 2.029], [4.458, 7.797, 7.603], [2.81, 9.22, 6.589], [6.075, 3.372, 9.064], [3.312, 0.045, 2.218], [0.524, 5.513, 8.422], [8.377, 7.448, 0.446], [0.359, 4.201, 4.245], [3.752, 3.211, 8.691], [6.295, 0.752, 5.841], [4.472, 6.554, 8.451], [6.813, 5.82, 4.154], [1.488, 6.834, 5.024], [3.427, 5.16, 5.53], [0.191, 1.708, 1.083], [3.733, 2.434, 2.118], [7.113, 6.476, 2.829], [9.391, 7.576, 6.305], [5.568, 0.882, 2.422], [9.048, 4.869, 8.182], [1.969, 3.888, 1.441], [8.325, 7.389, 2.866], [5.028, 1.194, 9.161], [7.837, 5.268, 9.156], [4.19, 1.116, 2.198], [8.387, 2.912, 9.512], [5.283, 8.356, 2.566], [8.893, 3.361, 8.085], [9.194, 0.519, 0.999], [7.858, 6.192, 0.433], [1.431, 9.728, 6.342], [7.91, 5.718, 7.739], [2.893, 4.925, 1.299], [4.636, 3.545, 2.114], [5.673, 5.317, 6.685], [7.215, 1.991, 3.69], [4.688, 5.94, 3.031], [3.819, 1.842, 8.978], [6.408, 2.01, 2.518], [7.956, 0.544, 0.333], [6.057, 3.315, 2.07], [2.753, 6.184, 4.73], [5.177, 0.002, 6.333], [9.631, 2.914, 0.52], [9.168, 8.647, 7.092], [5.019, 5.366, 8.049], [7.027, 5.565, 6.579], [6.143, 9.49, 2.673], [3.106, 6.498, 9.076], [1.46, 1.56, 1.75], [8.398, 2.725, 3.645], [3.819, 8.576, 2.437], [4.899, 4.015, 8.673], [6.18, 1.985, 9.196], [2.339, 7.069, 8.025], [0.803, 6.858, 6.242]], "H": [[1.243, 1.487, 4.868], [8.414, 0.885, 5.745], [0.024, 4.762, 1.482], [5.268, 2.083, 4.522], [8.11, 3.092, 7.366], [2.791, 3.65, 8.451], [4.698, 2.934, 6.207], [8.769, 7.906, 9.381], [8.293, 6.724, 7.778], [0.041, 4.758, 3.362], [1.108, 2.037, 6.528], [0.493, 4.912, 5.048], [6.893, 7.641, 8.273], [5.065, 0.124, 9.329], [2.895, 1.269, 9.004], [1.001, 9.112, 8.402], [9.047, 2.938, 5.656], [0.041, 0.638, 7.866], [6.52, 2.834, 5.486], [8.674, 3.023, 2.639], [1.133, 6.995, 1.882], [1.333, 3.758, 4.016], [1.787, 3.912, 6.016], [9.823, 2.859, 7.817], [7.288, 9.538, 0.423], [1.013, 9.176, 5.5]]}}, "run_times": ["melt and quenches on learned NEPs in LAMMPS, and an anneal on PET-MAD-S 1.6, 6 runs (118 to 119 atoms): 5,817 to 6,933 s each on 4 vCPUs (AMD EPYC).", "r²SCAN+rVV10 relaxation in VASP, 5 runs (118 to 119 atoms): 327 to 442 s each on 16 vCPUs (AMD EPYC).", "a step, with no result, 3 runs: 33 to 82 s each on 16 vCPUs (AMD EPYC, Intel Xeon).", "r²SCAN+rVV10 elastic constants in VASP, 5 runs (118 to 119 atoms): 574 to 1,176 s each on 16 vCPUs (AMD EPYC, Intel Xeon).", "HSE06 levels in VASP, 3 runs (118 atoms): 53 to 118 s each on 16 vCPUs (AMD EPYC).", "r²SCAN optical spectrum in VASP, 3 runs (118 atoms): 353 to 393 s each on 16 vCPUs (AMD EPYC)."]}